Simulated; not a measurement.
{"formula": "Sr2InBi4", "space_group": "I4/mmm", "property": "Bader charges", "method": {"name": "r²SCAN+rVV10, with Bader's analysis of the density", "program": "our DFT code", "known_error": "In our tests on over 100 crystals, our DFT code's and VASP's mean charges of an element differed by 0.01 e in the median, and by about 0.3 e at most, in perchlorates, where our DFT code's match a calculation with all the electrons."}, "notes": ["A Bader charge is not an oxidation state: in a salt it's usually smaller, and in an alloy it also counts how the atoms share the space.", "Our own script averages the atoms' charges, and gives any maximum of the density on a bond between two like atoms of a non-metal or metalloid to those atoms.", "Electrons between the atoms, as in an electride, count as an atom's unless the density has a maximum there.", "The values leave out spin–orbit coupling."], "structure": {"cell": {"a": 6.809, "c": 10.229}, "sites": [["Sr", "4c", 0, 0.5, 0], ["In", "2a", 0, 0, 0], ["Bi", "8f", 0.25, 0.25, 0.25]], "relaxed_in": "r²SCAN+rVV10", "starting_structure": "a calculated one from the Alexandria database"}, "values": {"mean_charges_e": {"Sr": 1.36, "In": -0.11, "Bi": -0.65}, "mean_basin_volumes_Å3": {"Sr": 20.9, "In": 29.0, "Bi": 41.6}}, "ground_state": {"method": "r²SCAN+rVV10", "program": "our DFT code", "energy_above_hull_meV_per_atom": 77, "magnetic_order": "none"}, "run_times": {"this_property": ["Our DFT code, r²SCAN+rVV10 single point with Bader charges (7 atoms, 400 k-points): 20 s on 4 vCPUs (AMD EPYC)."]}}